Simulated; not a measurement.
{"formula": "CsRbSnTeS2", "space_group": "C2/m", "property": "orbital make-up of the electronic states", "method": {"name": "r²SCAN+rVV10, with Löwdin's projections of the states", "program": "our DFT code", "known_error": "In our tests on 61 crystals, our DFT code and VASP agreed within 0.05 eV on a centre and 1 point on a share nine times in ten, but another choice of orbitals often changes a share by 10 to 60% of itself, and typically moves a centre by 0.1 eV, or by 0.3 for an early metal's d and 0.7 for a metal's p."}, "notes": ["Our DFT code projects the states on free atoms' orbitals, made orthogonal by Löwdin's method, and our own script averages over energy, so counts and shares are approximate.", "A shell's centre is the mean energy of the middle 80% of its filled states, over all its element's atoms, and its marks are the means around their 10% and 90% points. Its count includes its share of the bonds, so a formally empty shell has one too.", "Energies are from the valence-band top, and states are counted down to −17 eV. A shell may have gaps between its marks, so its centre is a mean and needn't be a level. Weight in a distant band can pull a mark far out, and the centre too.", "The shares of the highest filled and the lowest empty state are means over any states that are degenerate with them. Those within 0.3 eV can differ, since a flatter band nearby can outweigh that state.", "The rest of the states lies in shells that aren't named, such as most elements' outer s, or in no orbital, as between the atoms. Most metals' empty p shells aren't projected on, so their neighbours' counts and shares take in part of that weight.", "The empty d shell of Cs isn't projected on, so the other atoms' shares take in part of that weight.", "These states are calculated without spin–orbit coupling, which would split Cs 5p, Rb 4p, Sn 5p and Te 5p.", "The remaining notes are on the crystal's structure and ground state.", "The gap in r²SCAN+rVV10 is typically 20 to 30% too narrow, by our tests."], "structure": {"cell": {"a": 14.398, "b": 7.273, "c": 10.6, "beta": 126.8}, "sites": [["Cs", "4i", 0.2262, 0, 0.8568], ["Rb", "4i", 0.4272, 0, 0.6357], ["Sn", "4i", 0.123, 0, 0.19], ["Te", "4i", 0.1076, 0, 0.4294], ["S", "4g", 0, 0.2496, 0], ["S", "4i", 0.305, 0, 0.2403]], "relaxed_in": "r²SCAN+rVV10", "starting_structure": "a calculated one from the Open Quantum Materials Database"}, "values": {"filled_shells": {"Cs 5p": {"electrons_per_atom": 6.0, "centre_eV": -7.97, "lower_mark_eV": -8.1, "upper_mark_eV": -7.8}, "Rb 4p": {"electrons_per_atom": 6.0, "centre_eV": -10.46, "lower_mark_eV": -10.6, "upper_mark_eV": -10.2}, "Sn 5s": {"electrons_per_atom": 1.2, "centre_eV": -7.94, "lower_mark_eV": -13.2, "upper_mark_eV": -5.6}, "Sn 5p": {"electrons_per_atom": 2.1, "centre_eV": null, "lower_mark_eV": null, "upper_mark_eV": -2.1}, "Te 5s": {"electrons_per_atom": 1.8, "centre_eV": -9.68, "lower_mark_eV": -10.6, "upper_mark_eV": -6.1}, "Te 5p": {"electrons_per_atom": 4.8, "centre_eV": -0.86, "lower_mark_eV": -3.2, "upper_mark_eV": -0.2}, "S 3p": {"electrons_per_atom": 4.9, "centre_eV": -1.89, "lower_mark_eV": -4.6, "upper_mark_eV": -0.7}}, "shares_within_0.3_eV_of_the_valence_band_top_percent": {"Te 5p": 85, "S 3p": 10, "Sn 5p": 1, "the rest": 4}, "shares_within_0.3_eV_of_the_conduction_band_bottom_percent": {"Sn 5s": 32, "S 3p": 29, "Te 5p": 20, "Sn 5p": 3, "Te 5s": 1, "the rest": 15}, "shares_of_the_highest_filled_state_percent": {"Te 5p": 91, "S 3p": 7, "Sn 5p": 1, "the rest": 2}, "shares_of_the_lowest_empty_state_percent": {"Sn 5s": 22, "S 3p": 20, "Te 5p": 19, "Te 5s": 6, "the rest": 33}}, "ground_state": {"method": "r²SCAN+rVV10", "program": "our DFT code", "energy_above_hull_meV_per_atom": 1, "magnetic_order": "none"}, "repeats": [{"of": "the analysis of the shells", "report": ["Where the record gives no value, any figure that this repeat has for it isn't a value either.", "Our own script projected VASP's r²SCAN+rVV10 states of our DFT code's structure on free atoms' orbitals, made orthogonal by Löwdin's method, so counts and shares are approximate.", "Filled states per atom, of the shells that this analysis covers, with their centre, and in brackets their mean energies around the 10% and the 90% mark: Cs 5p, 6.0 electrons at −7.97 eV (−8.09 to −7.81); Rb 4p, 6.0 electrons at −10.47 eV (−10.65 to −10.18); Sn 5s, 1.2 electrons at −7.94 eV (−13.24 to −5.55); Sn 5p, 2.1 electrons at −5.05 eV (−12.19 to −2.06); Te 5s, 1.8 electrons at −9.68 eV (−10.64 to −6.03); Te 5p, 4.8 electrons at −0.86 eV (−3.21 to −0.22); S 3p, 4.9 electrons at −1.90 eV (−4.65 to −0.75).", "Energies are from the valence-band top, and states are counted down to −17 eV. A shell may have gaps between its marks, and a little weight in a distant band can pull either one far out.", "The highest energy at which Cs 5p holds most of the states is −7.80 eV, and the next band begins 1.25 eV above that. The highest energy at which Rb 4p holds most of the states is −10.35 eV, and the next band begins 0.25 eV above that."]}, {"of": "the analysis of the band edges", "report": ["Where the record gives no value, any figure that this repeat has for it isn't a value either.", "Our own script projected VASP's r²SCAN+rVV10 states of our DFT code's structure on free atoms' orbitals, made orthogonal by Löwdin's method, so counts and shares are approximate.", "States within 0.3 eV of the valence-band top: 85% Te 5p, 10% S 3p, 1% Sn 5p and 4% in other orbitals. The highest filled state itself is 90% Te 5p, 7% S 3p and 1% Sn 5p.", "States within 0.3 eV of the conduction-band bottom: 32% Sn 5s, 29% S 3p, 19% Te 5p, 3% Sn 5p, 1% Te 5s and 15% in other orbitals. The lowest empty state itself is 22% Sn 5s, 19% S 3p, 18% Te 5p, 6% Te 5s and 34% in other orbitals.", "The analysis covers only Sn 5s, Sn 5p, Te 5s, Te 5p and S 3p, so any other shell, such as the s of Cs and Rb, counts among the other orbitals, however large its part."]}], "notes_on_the_results": {"notes": ["Part of Sn 5p lies far down, among the s bands, which pull its lower mark down to −12.2 eV, and can pull its centre too, which comes out at −5.03 eV, so neither is given as a value.", "The highest energy at which Cs 5p holds most of the states is −7.81 eV, and the next band begins 1.25 eV above that. The highest energy at which Rb 4p holds most of the states is −10.36 eV, and the next band begins 0.25 eV above that."]}, "run_times": {"this_property": ["Our DFT code, r²SCAN+rVV10 single point with density of states (12 atoms, 4×4×4 k-mesh, 9×9×9 k-mesh for the density of states): 75 s on 16 vCPUs (Intel Xeon)."]}}